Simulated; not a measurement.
{"formula": "TiAl3", "space_group": "I4/mmm", "property": "surface energy and work function", "of": {"face": "(1 1 4)", "termination": "TiAl3, with TiAl3 at 2.29 Å beneath it as cut"}, "method": {"name": "r²SCAN on a slab", "program": "dft", "known_error": "In our r²SCAN tests, work functions were 0.2 eV too low on average and up to 0.7 (37 faces of 16 crystals), and five elements' mean surface energies within 21% of measurement; compounds' are untested."}, "notes": ["The surface stress is rough: in our test on one face of a metal, it went from 0.8 to 1.9 N/m with the mesh and the thickness.", "The cut breaks 22.0 Al–Al (2.74 to 2.84 Å) and 22.0 Ti–Al (2.74 to 2.91 Å) bonds per nm², for the two new faces together.", "The slab is bare and stoichiometric. A learned potential (PET-OMat) chose its cut and starting positions, from which r²SCAN relaxed it. A reconstruction may have been missed, and no other thickness was tried.", "The remaining notes are on the crystal's structure and ground state.", "A crystal with this formula and space group has been made, but this one began from another, predicted structure, and needn't have the same arrangement of atoms."], "structure": {"cell": {"a": 3.876, "c": 16.557}, "sites": [["Ti", "4e", 0, 0, 0.1192], ["Al", "4c", 0, 0.5, 0], ["Al", "4d", 0, 0.5, 0.25], ["Al", "4e", 0, 0, 0.375]], "relaxed_in": "r²SCAN", "starting_structure": "a calculated one from the Alexandria database", "slab": {"atoms": 40, "thickness_A": 11.4, "surface_cell": {"a": 5.48, "b": 10.3, "gamma": 74.6}}}, "values": {"surface_energy_J_per_m2": 1.46, "work_function_eV": 4.37, "tensile_surface_stress_averaged_over_directions_N_per_m": 2.3, "outer_atoms_move_out_from_slab_middle_A": {"Ti": -0.11, "Al": {"least": -0.06, "greatest": 0.24}}}, "ground_state": {"method": "r²SCAN", "program": "dft", "energy_above_hull_meV_per_atom": 0, "magnetic_order": "none"}, "run_times": {"this_property": ["The learned potential PET-OMat, first guess at the structure, which DFT may not use (8 atoms): 9 s on 4 vCPUs (AMD EPYC).", "The learned potential PET-OMat, screening and relaxations of candidate slabs, 3 runs (at most 112 atoms): from 30 s (1 face) to 2.3 min (14 faces) on 16 vCPUs, summing to 3.4 min.", "r²SCAN relaxation in a fixed cell, 5 runs (cell with vacuum): from 12 s (16 atoms, 100 k-points, 5 steps) to 59 s (48 atoms, 25 k-points, 6 steps) on 16 vCPUs (AMD EPYC), summing to 3.0 min.", "r²SCAN single point, 7 runs: from 17 s (16 atoms, 1,008 k-points) to 69 s (48 atoms, 49 k-points, cell with vacuum) on 16 vCPUs (AMD EPYC), summing to 4.4 min.", "r²SCAN single point, 3 runs: from 29 s (16 atoms, 196 k-points, cell with vacuum) to 55 s (8 atoms, 1,764 k-points) on 4 vCPUs (AMD EPYC), summing to 1.9 min.", "Together these used 3.0 vCPU-hours.", "These runs were for 5 cuts of its faces together."]}}